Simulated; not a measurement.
{"formula": "Rb3Ag2NiF9", "space_group": "P-3m1", "property": "relaxed structure and formation energy", "method": {"name": "r²SCAN+U (U = 2.4 eV on Ni)", "program": "dft", "known_error": "On oxides and halides with a U in our tests, it missed measured formation enthalpies by 0.03 eV per atom and volumes by 1% on average. Its competing phases and elements may have used any of our builds. Put on one zero, their energies agreed within 0.13 meV per atom in nine of ten, but about one magnetic run in fifty ended in another state."}, "notes": ["A learned potential took the relaxation's first steps, and DFT finished it. No distortion of lower symmetry was looked for, except any that an order of spins or orbitals brings, so the crystal may be unstable against one.", "The hull is built from a list of measured and predicted phases of these elements, in the same method. Most of those were relaxed by a learned potential and then loosely by DFT, which in a few left the potential's cell as it was.", "The energies of the metals with a U, and of O₂, F₂ and Cl₂, each have a shift that is fitted to measured formation enthalpies.", "In our tests on fluorides of Cr and Co, the method favoured the metal's higher valence by about 0.2 eV per metal atom, which bears on the energy above the hull.", "The states at the Fermi level are averaged over about 0.1 eV.", "A label such as Rb1 counts that element's sites, in the structure's order.", "The formation energy is relative to bcc Rb, fcc Ag, Ni's fitted energy and F₂'s fitted energy.", "Our list of phases has no other structure of this formula, so none was compared.", "r²SCAN+U can choose the wrong magnetic order, or give one to a crystal that really has none."], "caution": "Some of these results are doubtful; see the notes after them.", "structure": {"cell": {"a": 6.02, "c": 7.382}, "sites": [["Rb", "1a", 0, 0, 0], ["Rb", "2d", "1/3", "2/3", 0.3336], ["Ag", "2d", "1/3", "2/3", 0.8222], ["Ni", "1b", 0, 0, 0.5], ["F", "3e", 0.5, 0, 0], ["F", "6i", 0.1559, 0.8441, 0.6543]], "relaxed_in": "r²SCAN+U (U = 2.4 eV on Ni)", "before_relaxation": {"source": "a calculated one from the Alexandria database", "space_group": "P-3m1", "cell": {"a": 6.122, "c": 7.513}, "sites": [["Rb", "1a", 0, 0, 0], ["Rb", "2d", "1/3", "2/3", 0.336], ["Ag", "2d", "1/3", "2/3", 0.8241], ["Ni", "1b", 0, 0, 0.5], ["F", "3e", 0.5, 0, 0], ["F", "6i", 0.1563, 0.8437, 0.6555]]}}, "values": {"formation_energy_eV_per_atom": -2.263, "energy_above_hull_meV_per_atom": 6, "band_gap_eV": 0.0, "states_at_fermi_level_per_eV_per_atom": 0.11, "unenhanced_sommerfeld_coefficient_mJ_per_K2_per_mol_of_atoms": 0.27, "density_g_per_cm3": 5.03, "volume_Å3_per_atom": 15.44, "magnetic_order": "ferrimagnetic", "kind_of_order_is_decided_in_this_method": true, "net_moment_μB_per_formula_unit": 0.0, "dimensions_of_bonding": 3, "is_polar": false, "nearest_neighbours_Å": {"Ni–F": 1.99, "Ag–F": 2.18, "Rb–F": 3.0}, "neighbours": {"Rb1": "12 F (6 at 3.01 and 6 at 3.03 Å) [RbF₁₂ cuboctahedron]", "Rb2": "12 F (3 at 3.00 and 9 at 3.01 Å) [RbF₁₂ cuboctahedron]", "Ag": "6 F (3 at 2.18 and 3 at 2.23 Å) [AgF₆ octahedron]", "Ni": "6 F at 1.99 Å [NiF₆ octahedron]", "F1": "2 Ag at 2.18 Å (180° apart) and 4 Rb at 3.01 Å", "F2": "1 Ni at 1.99 Å, 1 Ag at 2.23 Å (Ni–F–Ag 179°) and 4 Rb (1 at 3.00, 2 at 3.01 and 1 at 3.03 Å)"}, "shortest_distances_of_other_pairs_Å": {"Rb–Ag": 3.61, "Rb–Ni": 3.69}, "lowest_mixture_of_other_formulas": [{"formula": "RbAgF3", "space_group": "I4/mcm", "share_of_atoms": 0.667, "formation_energy_eV_per_atom": -2.08, "structure_is_from": "the Materials Project"}, {"formula": "RbNiF3", "space_group": "P6_3/mmc", "share_of_atoms": 0.333, "formation_energy_eV_per_atom": -2.647, "structure_is_from": "the Materials Project"}], "energy_above_that_mixture_meV_per_atom": 6}, "notes_on_the_results": {"notes": ["Through its 6 F, Ag shares corners with 3 Ag (Ag–F–Ag 180°) and 3 Ni. Through its 6 F, Ni shares corners with 6 Ag. That count leaves out Rb.", "The relaxed crystal is itself among the listed phases, one from Alexandria.", "Occupations of the d shells' natural orbitals, out of 1 for each spin, with U = 2.4 eV on Ni: Ni, majority 1.00 × 3, 0.96 × 2 and minority 1.00 × 3, 0.12 × 2.", "The electrons with a U may settle in several states, and this is the lowest that a search found in this cell.", "Its Fermi level lies about 1.0 eV below a gap of about 3.0 eV, with 2 holes between them for every 15 atoms.", "The crystal comes out as a metal with its U, which suits insulators: a U favours moments, and an order of charges or orbitals that would open a gap can be missed."]}, "run_times": {"relaxation_and_ground_state": ["The learned potential PET-OMat, first guess at the structure, which DFT may not use (15 atoms): 6 s on 4 vCPUs (Intel Xeon).", "r²SCAN+U single point, 2 runs (15 atoms, spin-polarised): 58 s (144 k-points, light settings) and 2.4 min (36 k-points) on 4 vCPUs (Intel Xeon).", "r²SCAN+U search for the lowest filling of the orbitals, 2 runs (15 atoms, 18 k-points, spin-polarised, light settings): 10 to 23 s each on 4 vCPUs (Intel Xeon).", "r²SCAN+U single point, 6 runs (15 atoms): from 8 s (18 k-points, spin-polarised, light settings) to 25 s (144 k-points, spin-polarised, light settings) on 4 vCPUs (Intel Xeon), summing to 95 s.", "r²SCAN+U single point, 11 runs (spin-polarised): from 15 s (30 atoms, 72 k-points, light settings) to 2.1 min (60 atoms, 128 k-points) on 16 vCPUs (Intel Xeon), summing to 6.4 min.", "r²SCAN+U relaxation, 3 runs (spin-polarised): from 16 s (15 atoms, 144 k-points, 5 steps) to 86 s (30 atoms, 72 k-points, 5 steps) on 16 vCPUs (Intel Xeon), summing to 2.6 min.", "r²SCAN+U single point with band energies, 5 runs (15 atoms, 8×8×8 k-mesh, spin-polarised): from 23 s (bands at 11 k-points) to 51 s (bands at 397 k-points) on 16 vCPUs (Intel Xeon), summing to 2.5 min.", "Together these used 3.4 vCPU-hours."]}}